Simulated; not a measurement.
{"formula": "RbNaCu2F6", "space_group": "Pmmm", "property": "electric field gradients and quadrupole couplings", "method": {"name": "r²SCAN+U (U = 3 eV on Cu)", "program": "dft", "known_error": "In our tests on 74 crystals, none a known magnet or with a U, 83 quadrupole couplings lay typically 10% from the measured ones, but small ones can be far off, and in four salts with nearly degenerate d orbitals Fe's Mössbauer splittings were mostly 1.6 to 3 times too large."}, "notes": ["The gradients are for atoms at rest. Vzz is the tensor's principal value of largest size. A coupling is the size of eQVzz/h, for the isotope's tabulated quadrupole moment Q (Stone, IAEA, INDC(NDS)-0833, 2021). A site's number counts its element's sites in the structure's order.", "The gradients are those of the magnetic state, whose order, uneven filling of the orbitals or slight distortion can give a site a gradient or an asymmetry that the structure's symmetry forbids. Where it makes a site's atoms differ, the largest is given. An NQR line leaves out the hyperfine field of that order, which would split it.", "The remaining notes are on the crystal's structure and ground state.", "In our tests on five chlorides and bromides, the gap in r²SCAN with a U was up to 1.5 eV too narrow. We have tested no fluoride, whose gap may be several eV too narrow.", "r²SCAN+U can choose the wrong magnetic order, or give one to a crystal that really has none.", "With a U, an order of the d orbitals can distort a crystal far more than it really does."], "caution": "Some of these results are doubtful; see the notes after them.", "values": {"sites": {"Rb": {"Vzz_1e21_V_per_m2": -1.5, "asymmetry": 0.82, "isotope": "87Rb", "quadrupole_coupling_size_MHz": 4.84, "highest_NQR_line_MHz": 2.68}, "Na": {"Vzz_1e21_V_per_m2": 0.74, "asymmetry": 0.65, "isotope": "23Na", "quadrupole_coupling_size_MHz": 1.85, "highest_NQR_line_MHz": 0.991}, "Cu": {"Vzz_1e21_V_per_m2": -27.9, "asymmetry": 0.57, "Vzz_axis": "along b", "isotope": "63Cu", "quadrupole_coupling_size_MHz": 148, "highest_NQR_line_MHz": 78.1}, "F1": {"Vzz_1e21_V_per_m2": 12.6, "asymmetry": 0.1}, "F2": {"Vzz_1e21_V_per_m2": 13.2, "asymmetry": 0.03}, "F3": {"Vzz_1e21_V_per_m2": 14.4, "asymmetry": 0.05}, "F4": {"Vzz_1e21_V_per_m2": 5.39, "asymmetry": 0.05}}}, "structure": {"cell": {"a": 3.823, "b": 4.354, "c": 7.831}, "sites": [["Rb", "1a", 0, 0, 0], ["Na", "1c", 0, 0, 0.5], ["Cu", "2t", 0.5, 0.5, 0.2544], ["F", "1f", 0.5, 0.5, 0], ["F", "1h", 0.5, 0.5, 0.5], ["F", "2r", 0, 0.5, 0.2546], ["F", "2s", 0.5, 0, 0.2768]], "relaxed_in": "r²SCAN+U (U = 3 eV on Cu)", "starting_structure": "a calculated one, made by putting other elements into a structure from the Materials Project or the Crystallography Open Database and relaxing it with the learned potential PET-OMat"}, "ground_state": {"method": "r²SCAN+U", "program": "dft", "energy_above_hull_meV_per_atom": 67, "magnetic_order": "antiferromagnetic", "kind_of_order_is_decided_in_this_method": false}, "notes_on_the_results": {"notes": ["By Löwdin's projections, Cu's d orbitals hold 9.14 electrons, and dxy + dx²−y² − (dxz + dyz)/2 − dz² is −0.77, with z along the axis of Vzz. These counts move charge from anions to cations, so they compare only between sites with like neighbours, and to about 0.03 electron. A positive imbalance makes Vzz more positive, but uneven p orbitals, which aren't counted, often outweigh it.", "Where the asymmetry is near 1, Vzz's sign and axis say little.", "The remaining notes are on the crystal's structure and ground state.", "The crystal's relaxation began in space group P4/mmm with 10 atoms in the primitive cell, and didn't keep that symmetry.", "In rougher runs, whose k-points may differ, another magnetic order lies only 1.5 meV per Cu above the one that is given, and has a gap in r²SCAN+U that is about 0.4 eV narrower.", "The magnetic order is in doubt, since the runs that ranked the orders may have filled the orbitals differently.", "The electrons with a U may settle in several states, and this is the lowest that a search found in this cell."]}, "run_times": {"this_property": ["r²SCAN+U single point with electric field gradients (20 atoms, 160 k-points, spin-polarised): 31 s on 16 vCPUs (Intel Xeon).", "r²SCAN+U single point (20 atoms, 160 k-points, spin-polarised): 38 s on 16 vCPUs (Intel Xeon).", "Together these used 18 vCPU-minutes."]}}